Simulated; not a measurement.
{"formula": "BaSi2", "space_group": "P6/mmm", "property": "optical response and colour of a metal", "method": {"name": "r²SCAN", "program": "dft", "known_error": "In our tests on 21 metals, its reflectance near 633 nm missed the measured one by 4 percentage points in the median, but by 19 to 28 in copper, TiN and AuAl₂, and in an earlier test by 38 in VN."}, "notes": ["The spectrum is that of independent particles, without local fields or spin–orbit coupling. The free electrons' damping isn't calculated, but taken as 0.1 eV. The transitions between bands are smeared by 0.1 eV, and their lifetimes, which would smooth peaks and dips, are left out.", "A reflectance is a flat surface's at normal incidence, and the colour is that of its mirror reflection in daylight. They and ε are means over polarisations. The film is free-standing and has that mean ε, and the sunlight is AM1.5G. The sphere is far smaller than the wavelength, and a value for a range is a mean over photon energy. The dip is the lowest clear local minimum from 390 to 750 nm, and its place is only rough.", "The lowest plasmon is taken as the first energy at which ε₁ rises through zero with an ε₂ under 2, or under 5 if that zero is sharp. The strongest peak of energy loss can lie far higher.", "The remaining notes are on the crystal's structure and ground state.", "A real form can lie above another if it is made at high pressure or temperature. DFT can also misrank two forms, as r²SCAN puts rutile above anatase, and hcp Co above bcc."], "caution": "The crystal's structure or ground state is in some doubt; see the notes after the results.", "values": {"unscreened_plasma_energy_of_free_electrons_eV": 5.27, "least_unscreened_plasma_energy_over_polarisations_eV": 2.93, "polarisation_of_plasmon_and_onset": "across c", "lowest_plasmon_eV": 2.32, "interband_onset_eV": null, "width_of_clear_window_above_plasmon_eV": 0.0, "reflectance_percent": {"450 nm": 32, "550 nm": 34, "633 nm": 54, "650 nm": 55}, "permittivity_at_633_nm": {"ε1": -4.0, "ε2": 4.8}, "dip_in_reflectance": {"wavelength_nm": 520, "reflectance_percent": 22}, "interband_ε2": {"0.5 eV": 25, "0.75 eV": 35, "1 eV": 35, "1.25 eV": 12, "1.5 eV": 8.0, "2 eV": 4.2, "3 eV": 10, "5 eV": 7.8}, "plasmonic_quality_−ε1/ε2_at_633_nm": 0.83, "colour_CIELAB": {"L*": 67, "a*": 21, "b*": 8, "C*": 23}, "sunlight_absorbed_by_an_opaque_piece_percent": 43, "daylight_through_a_10_nm_film_percent": 63, "width_of_hyperbolic_range_eV": 0.09, "absorption_of_a_small_sphere_in_water_um2_per_um3": {"400 to 700 nm": 23, "700 to 1350 nm": 7.7}, "mean_interband_ε2_from_800_to_2500_nm": 24}, "structure": {"cell": {"a": 4.13, "c": 5.113}, "sites": [["Ba", "1a", 0, 0, 0], ["Si", "2d", "1/3", "2/3", 0.5]], "relaxed_in": "r²SCAN", "starting_structure": "a calculated one from the Materials Project"}, "ground_state": {"method": "r²SCAN", "program": "dft", "energy_above_hull_meV_per_atom": 63, "magnetic_order": "none"}, "notes_on_the_results": {"notes": ["The free electrons' plasma energy is 5.27 eV (6.1 across c and 2.9 along c). The plasmon is given for light polarised across c, where the crystal conducts best. With the transitions between bands, the lowest plasmon lies at 2.32 eV, where that polarisation's ε₁ rises through zero and ε₂, with the free electrons' part, is 3.3. With such a loss a zero counts only if its width is under a fifth of its energy, and this one's width is 0.30 eV. By axis, the lowest plasmons are: 2.32 eV across c and none under 8 eV (a zero at 0.61 eV is too damped) along c.", "Up to 8 eV, the mean ε₂ of the transitions between bands has local peaks of 42 at 0.9 eV and 11 at 3.8 eV. For light polarised across c, the ε₂ of the transitions between bands is already over 1 at 0.3 eV, the lowest energy that is looked at, so no onset is given. It is over 1 at the plasmon, so no clear window, in which it would stay under 1, opens there.", "At 633 nm, by axis, ε is −7.6 + 5.1i across c and 3.3 + 4.1i along c. Depending on the polarisation, it reflects 70% across c and 21% along c, a contrast of 50 points by the unrounded values.", "Between 0.5 and 5 eV, a small sphere of it in water absorbs with its most prominent peak at 2.18 eV, where its cross-section for each volume is 48 μm² per μm³ and ε is −3.0 + 3.5i for the polarisation that absorbs most. By 5 eV that cross-section has risen further, to 62. The sphere's plasmon needs ε₁ near −3.5 and a small ε₂.", "From 2.06 eV to 2.15 eV the crystal is hyperbolic: ε₁ is negative for one polarisation and positive for another, and in both larger in size than ε₂. The loss matters least at 2.14 eV, where ε is −3.8 + 3.6i across c and 5.1 + 4.9i along c. Its lower end is set by the positive ε₁, and just beyond it ε is 4.4 + 4.4i along c. Its upper end is set by the negative ε₁, and just beyond it ε is −3.4 + 3.5i across c.", "The remaining notes are on the crystal's structure and ground state.", "The crystal lies 63 meV per atom above another structure of this formula, one from the Materials Project in space group Pnma."]}, "run_times": {"this_property": ["r²SCAN single point with independent-particle optics (3 atoms, 1,089 k-points, 27 empty bands): 3.0 min on 4 vCPUs (AMD EPYC)."]}}